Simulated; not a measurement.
{"formula": "PdAs2", "space_group": "Pa-3", "property": "electric field gradients and quadrupole couplings", "method": {"name": "r²SCAN", "program": "dft", "known_error": "In our tests on 74 crystals, 83 quadrupole couplings of various elements lay typically 10% from the measured ones, and within 25% four times in five, though small ones can be far off."}, "notes": ["The gradients are for atoms at rest. Vzz is the tensor's principal value of largest size. A coupling is the size of eQVzz/h, for the isotope's tabulated quadrupole moment Q (Stone, IAEA, INDC(NDS)-0833, 2021)."], "structure": {"cell": {"a": 6.028}, "sites": [["Pd", "4a", 0, 0, 0], ["As", "8c", 0.3841, 0.3841, 0.3841]], "relaxed_in": "r²SCAN", "starting_structure": "a measured one from the Crystallography Open Database"}, "values": {"sites": {"Pd": {"Vzz_1e21_V_per_m2": null}, "As": {"Vzz_1e21_V_per_m2": 5.39, "asymmetry": 0.0, "Vzz_axis": "along ⟨111⟩ (towards a neighbouring As)", "isotope": "75As", "quadrupole_coupling_size_MHz": 40.5, "highest_NQR_line_MHz": 20.3}}}, "ground_state": {"method": "r²SCAN", "program": "dft", "energy_above_hull_meV_per_atom": 0, "magnetic_order": "none"}, "notes_on_the_results": {"notes": ["In 10²¹ V/m², Vzz comes out as −2.43 (asymmetry 0.00) at Pd. That isn't given as a value, since it's what is left of large parts that cancel, on which our codes have disagreed.", "Among the atoms of As, Vzz lies along 4 different directions.", "By Löwdin's projections, As's p orbital along the axis of Vzz holds 1.01 electrons, and the two across it 1.19 each on average. These counts move charge from anions to cations, so they compare only between sites with like neighbours, and to about 0.03 electron. In our tests an imbalance of under 0.2 electron followed the gradient poorly."]}, "run_times": {"this_property": ["r²SCAN single point with electric field gradients, 2 runs (12 atoms): 10 s (432 k-points) and 16 s (864 k-points) on 4 vCPUs (AMD EPYC).", "r²SCAN single point (12 atoms, 432 k-points): 18 s on 4 vCPUs (AMD EPYC).", "Together these used 2.9 vCPU-minutes."]}}